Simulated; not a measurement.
{"formula": "C12H12N8NiO", "space_group": "P-1", "property": "band gap", "method": {"name": "HSE06, without phonons or spin–orbit coupling", "program": "dft", "known_error": "In our tests on 44 magnetic insulators of 3d metals, HSE06 missed the measured gap, mostly an edge of absorption, by 0.7 eV on average, and was usually too wide."}, "notes": ["The least direct gap is taken within one spin.", "Excitations within a partly filled d shell can absorb light far below this gap.", "Coordinates of k are in the reciprocal axes of the conventional cell.", "The remaining notes are on the crystal's structure and ground state.", "r²SCAN+rVV10 can choose the wrong magnetic order, or give one to a crystal that really has none."], "caution": "The crystal's structure or ground state is in some doubt; see the notes after the results.", "structure": {"cell": {"a": 8.364, "b": 8.521, "c": 10.553, "alpha": 76.56, "beta": 75.01, "gamma": 89.09}, "sites": [["Ni", "1a", 0, 0, 0], ["Ni", "1b", 0, 0, 0.5], ["C", "2i", 0.0273, 0.5952, 0.3014], ["C", "2i", 0.1419, 0.1684, 0.4859], ["C", "2i", 0.1598, 0.2106, 0.1483], ["C", "2i", 0.1489, 0.8498, 0.5419], ["C", "2i", 0.1874, 0.6504, 0.2829], ["C", "2i", 0.2092, 0.795, 0.1834], ["C", "2i", 0.2046, 0.2931, 0.7998], ["C", "2i", 0.2788, 0.3385, 0.1113], ["C", "2i", 0.3054, 0.3941, 0.9737], ["C", "2i", 0.3251, 0.8955, 0.81], ["C", "2i", 0.4307, 0.135, 0.6859], ["C", "2i", 0.461, 0.9729, 0.7064], ["O", "2i", 0.4685, 0.5672, 0.6759], ["N", "2i", 0.0383, 0.2956, 0.7843], ["N", "2i", 0.0719, 0.8276, 0.1427], ["N", "2i", 0.1155, 0.1884, 0.0413], ["N", "2i", 0.2032, 0.3029, 0.9355], ["N", "2i", 0.2182, 1.0021, 0.8512], ["N", "2i", 0.2294, 0.2792, 0.4723], ["N", "2i", 0.2361, 0.7485, 0.572], ["N", "2i", 0.2838, 0.1479, 0.7735], ["H", "2i", 0.0446, 0.5104, 0.6325], ["H", "2i", 0.1038, 0.1342, 0.2468], ["H", "2i", 0.275, 0.5945, 0.336], ["H", "2i", 0.2792, 0.3959, 0.7287], ["H", "2i", 0.3165, 0.8774, 0.1396], ["H", "2i", 0.2984, 0.7684, 0.8552], ["H", "2i", 0.3357, 0.3836, 0.1773], ["H", "2i", 0.3864, 0.4872, 0.898], ["H", "2i", 0.3896, 0.6366, 0.6372], ["H", "2i", 0.4231, 0.3869, 0.3816], ["H", "2i", 0.4355, 0.0821, 0.3486], ["H", "2i", 0.499, 0.24, 0.6161]], "relaxed_in": "r²SCAN+rVV10", "starting_structure": "a measured one from the Crystallography Open Database"}, "values": {"band_gap_eV": 5.15, "gap_type": "between opposite spins", "valence_top_at": "zone-boundary point k = (0.5, 0.5, 0.5)", "conduction_bottom_at": "zone-boundary point k = (0.5, 0.5, 0.5)", "least_direct_gap_eV": 5.16, "least_direct_gap_at": "zone-boundary point k = (0.5, 0.5, 0.5)"}, "ground_state": {"method": "r²SCAN+rVV10", "program": "dft", "energy_above_hull_meV_per_atom": 270, "band_gap_eV": 3.3, "magnetic_order": "ferromagnetic", "kind_of_order_is_decided_in_this_method": false}, "notes_on_the_results": {"notes": ["The valence top is in the minority spin, and the conduction bottom in the other.", "The remaining notes are on the crystal's structure and ground state.", "Its volume ends 5% smaller than in the measured structure from which it began. The calculation leaves out thermal and zero-point expansion.", "The magnetic order is undecided, since the lowest states are too close to rank with confidence. The spins lie 8.4 Å or more apart and hardly couple, so they would be paramagnetic at all but the lowest temperatures."]}, "run_times": {"this_property": ["HSE06 single point with band energies (68 atoms, 12 k-points, bands at 7 k-points, spin-polarised): 2.3 min on 32 vCPUs (Intel Xeon)."]}}